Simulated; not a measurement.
{"formula": "LaNiRhSnAs", "space_group": "P4/nmm", "property": "relaxed structure and formation energy", "method": {"name": "r²SCAN", "program": "dft", "known_error": "On compounds other than oxides and halides in our tests, it missed measured formation enthalpies by 0.06 eV per atom and volumes by 1.6% on average. Its competing phases and elements may have used any of our builds. Put on one zero, their energies agreed within 0.13 meV per atom in nine of ten, but about one magnetic run in fifty ended in another state."}, "notes": ["A learned potential took the relaxation's first steps, and DFT finished it. No distortion of lower symmetry was looked for, except any that an order of spins or orbitals brings, so the crystal may be unstable against one.", "The values with spin–orbit coupling rest on a further run, with no atom moved. All the others leave it out.", "The hull is built from a list of measured and predicted phases of these elements, in the same method. Most of those were relaxed by a learned potential and then loosely by DFT, which in a few left the potential's cell as it was.", "In our tests the cohesive energies of 22 transition metals missed by 0.4 eV per atom on average, and a compound carries its elements' errors in proportion.", "The states at the Fermi level are averaged over about 0.1 eV.", "Our list of phases has no other structure of this formula, so none was compared.", "r²SCAN puts grey tin, the reference for Sn, about 0.1 eV per atom too far below white tin, the metal (against the real difference in Mehl et al., arXiv:2010.07168). So a metal's formation energy can be about 0.1 eV too high for each Sn atom, as our fit to measured intermetallics also finds, with a wide scatter. That changes its energy above the hull only where elemental Sn is a competing phase."], "values": {"formation_energy_eV_per_atom": -0.855, "energy_above_hull_meV_per_atom": 76, "cohesive_energy_eV_per_atom": 4.89, "band_gap_eV": 0.0, "states_at_fermi_level_per_eV_per_atom": 0.74, "unenhanced_sommerfeld_coefficient_mJ_per_K2_per_mol_of_atoms": 1.74, "density_g_per_cm3": 8.43, "volume_Å3_per_atom": 19.46, "magnetic_order": "none", "formation_energy_with_spin_orbit_eV_per_atom": -0.854, "band_gap_with_spin_orbit_eV": 0.0, "states_at_fermi_level_with_spin_orbit_per_eV_per_atom": 0.74, "dimensions_of_bonding": 3, "is_polar": false, "nearest_neighbours_Å": {"Ni–As": 2.4, "Ni–Sn": 2.6, "Rh–Sn": 2.63, "La–As": 3.19}, "neighbours": {"La": "4 As at 3.19 Å, 5 Ni (1 at 3.23 and 4 at 3.42 Å), 4 Sn at 3.37 Å and 4 Rh at 3.46 Å", "Ni": "4 As at 2.40 Å, 1 Sn at 2.60 Å and 5 La (1 at 3.23 and 4 at 3.42 Å)", "Rh": "4 Sn at 2.63 Å, 4 Rh at 3.13 Å and 4 La at 3.46 Å", "Sn": "1 Ni at 2.60 Å, 4 Rh at 2.63 Å and 4 La at 3.37 Å", "As": "4 Ni at 2.40 Å and 4 La at 3.19 Å [AsNi₄La₄ triangular dodecahedron]"}, "shortest_distances_of_other_pairs_Å": {"Ni–Ni": 3.65}, "lowest_mixture_of_other_formulas": [{"formula": "LaAs", "space_group": "Fm-3m", "share_of_atoms": 0.4, "formation_energy_eV_per_atom": -1.838, "structure_is_from": "the Materials Project"}, {"formula": "RhSn", "space_group": "Pnma", "share_of_atoms": 0.4, "formation_energy_eV_per_atom": -0.488, "structure_is_by_analogy": true}, {"formula": "Ni", "share_of_atoms": 0.2}], "energy_above_that_mixture_meV_per_atom": 76}, "structure": {"origin_choice": 2, "cell": {"a": 4.43, "c": 9.918}, "sites": [["La", "2c", 0.25, 0.25, 0.2681], ["Ni", "2c", 0.25, 0.25, 0.594], ["Rh", "2a", 0.75, 0.25, 0], ["Sn", "2c", 0.25, 0.25, 0.8566], ["As", "2b", 0.75, 0.25, 0.5]], "relaxed_in": "r²SCAN", "before_relaxation": {"source": "a calculated one from the Open Quantum Materials Database", "space_group": "P4/nmm", "origin_choice": 2, "cell": {"a": 4.449, "c": 9.985}, "sites": [["La", "2c", 0.25, 0.25, 0.2686], ["Ni", "2c", 0.25, 0.25, 0.5951], ["Rh", "2a", 0.75, 0.25, 0], ["Sn", "2c", 0.25, 0.25, 0.8554], ["As", "2b", 0.75, 0.25, 0.5]]}}, "notes_on_the_results": {"notes": ["Through its 4 As, La shares a face with 1 Ni, edges with 4 La and 4 Ni, and corners with 4 La (La–As–La 88°) and 4 Ni. Through its 4 As, Ni shares a face with 1 La, edges with 4 La and 4 Ni, and corners with 4 La and 4 Ni (Ni–As–Ni 134°). That count leaves out Rh and Sn.", "The formation energy is relative to double hcp La, ferromagnetic fcc Ni, fcc Rh, grey Sn and black As (not its usual form).", "The RhSn in the mixture lies 27 meV per atom below a measured form, which is in space group P2_13 (COD 1538742).", "No lower state came from starting with parallel or opposed spins. The first, coarse run had moments, which died in the relaxation."]}, "run_times": {"relaxation_and_ground_state": ["The learned potential PET-OMat, first guess at the structure, which DFT may not use (10 atoms): 9 s on 4 vCPUs (AMD EPYC).", "r²SCAN single point, 8 runs (10 atoms): from 10 s (192 k-points, light settings) to 46 s (192 k-points, spin-polarised, light settings) on 4 vCPUs (Intel Xeon), summing to 2.9 min.", "r²SCAN single point, 4 runs (20 atoms, spin-polarised, light settings): from 9 s (98 k-points) to 39 s (96 k-points) on 16 vCPUs, summing to 86 s.", "r²SCAN relaxation, 2 runs (10 atoms, 196 k-points, spin-polarised, 6 steps): 14 to 28 s each on 16 vCPUs.", "r²SCAN single point with band energies (10 atoms, 256 k-points, bands at 126 k-points): 9 s on 16 vCPUs (AMD EPYC).", "r²SCAN single point with density of states (10 atoms, 147 k-points, 1,176-point k-mesh for the density of states): 8 s on 16 vCPUs (Intel Xeon).", "r²SCAN+SOC single point with density of states (10 atoms, 147 k-points, 1,176-point k-mesh for the density of states): 32 s on 16 vCPUs (AMD EPYC).", "Together these used 59 vCPU-minutes."]}}